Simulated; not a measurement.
{"formula": "V3Ru4Ge", "space_group": "R-3m", "property": "relaxed structure and formation energy", "method": {"name": "r²SCAN", "program": "dft", "known_error": "On magnetic metals in our tests, it missed measured formation enthalpies by 0.08 eV per atom and volumes by 2% on average. Its competing phases and elements may have used any of our builds. Put on one zero, their energies agreed within 0.13 meV per atom in nine of ten, but about one magnetic run in fifty ended in another state."}, "notes": ["A learned potential took the relaxation's first steps, and DFT finished it. No distortion of lower symmetry was looked for, except any that an order of spins or orbitals brings, so the crystal may be unstable against one.", "The hull is built from a list of measured and predicted phases of these elements, in the same method. Most of those were relaxed by a learned potential and then loosely by DFT, which in a few left the potential's cell as it was.", "In our tests the cohesive energies of 22 transition metals missed by 0.4 eV per atom on average, and a compound carries its elements' errors in proportion.", "The states at the Fermi level are averaged over about 0.1 eV.", "A label such as V1 counts that element's sites, in the structure's order.", "The formation energy is relative to bcc V, hcp Ru and diamond Ge.", "Our list of phases has no other structure of this formula, so none was compared.", "r²SCAN can give a metal moments that are too large, or that the real one lacks, and can choose the wrong order."], "structure": {"cell": {"a": 4.212, "c": 20.867}, "sites": [["V", "3a", 0, 0, 0], ["V", "6c", 0, 0, 0.2531], ["Ru", "6c", 0, 0, 0.1257], ["Ru", "6c", 0, 0, 0.3773], ["Ge", "3b", 0, 0, 0.5]], "relaxed_in": "r²SCAN", "before_relaxation": {"source": "a guess, made by putting other elements into another crystal's structure, and relaxing or resizing it with learned potentials", "space_group": "R-3m", "cell": {"a": 4.221, "c": 20.884}, "sites": [["V", "3a", 0, 0, 0], ["V", "6c", 0, 0, 0.2521], ["Ru", "6c", 0, 0, 0.1253], ["Ru", "6c", 0, 0, 0.3766], ["Ge", "3b", 0, 0, 0.5]]}}, "values": {"formation_energy_eV_per_atom": -0.373, "energy_above_hull_meV_per_atom": 2, "cohesive_energy_eV_per_atom": 5.76, "band_gap_eV": 0.0, "states_at_fermi_level_per_eV_per_atom": 0.74, "unenhanced_sommerfeld_coefficient_mJ_per_K2_per_mol_of_atoms": 1.75, "density_g_per_cm3": 9.79, "volume_Å3_per_atom": 13.36, "magnetic_order": "ferromagnetic", "kind_of_order_is_decided_in_this_method": true, "net_moment_μB_per_formula_unit": 1.88, "dimensions_of_bonding": 3, "is_polar": false, "nearest_neighbours_Å": {"V–Ru": 2.55, "Ru–Ge": 2.56}, "neighbours": {"V1": "8 Ru (6 at 2.60 and 2 at 2.62 Å) and 6 V at 2.95 Å", "V2": "8 Ru at 2.55 to 2.66 Å, 3 V at 2.95 Å and 3 Ge at 3.03 Å", "Ru1": "3 Ge at 2.58 Å, 5 V (3 at 2.61, 1 at 2.62 and 1 at 2.66 Å) and 6 Ru at 2.97 Å", "Ru2": "7 V (3 at 2.55, 1 at 2.59 and 3 at 2.60 Å), 1 Ge at 2.56 Å and 6 Ru (3 at 2.97 and 3 at 3.05 Å)", "Ge": "8 Ru (2 at 2.56 and 6 at 2.58 Å) and 6 V at 3.03 Å"}, "lowest_mixture_of_other_formulas": [{"formula": "Ru2VGe", "space_group": "Fm-3m", "share_of_atoms": 0.5, "formation_energy_eV_per_atom": -0.42, "structure_is_from": "the Materials Project"}, {"formula": "V5Ru3", "space_group": "Cmmm", "share_of_atoms": 0.25, "formation_energy_eV_per_atom": -0.367, "structure_is_from": "Alexandria"}, {"formula": "V3Ru5", "space_group": "Pbam", "share_of_atoms": 0.25, "formation_energy_eV_per_atom": -0.29, "structure_is_by_analogy": true}], "energy_above_that_mixture_meV_per_atom": 2}, "notes_on_the_results": {"notes": ["The relaxed crystal is itself among the listed phases, one built by analogy with a form of V₃Ru₄Si."]}, "run_times": {"relaxation_and_ground_state": ["The learned potential PET-OMat, first guess at the structure, which DFT may not use (8 atoms): 9 s on 4 vCPUs (AMD EPYC).", "r²SCAN single point, 7 runs (8 atoms): from 7 s (108 k-points, spin-polarised) to 32 s (864 k-points, spin-polarised) on 4 vCPUs (AMD EPYC), summing to 2.0 min.", "r²SCAN single point, 8 runs (spin-polarised): from 11 s (16 atoms, 256 k-points, light settings) to 62 s (32 atoms, 128 k-points, light settings) on 16 vCPUs (AMD EPYC), summing to 3.2 min.", "r²SCAN relaxation, 3 runs (spin-polarised, 5 steps): from 13 s (8 atoms, 392 k-points) to 14 s (16 atoms, 196 k-points) on 16 vCPUs (AMD EPYC), summing to 40 s.", "r²SCAN single point (16 atoms, 250 k-points, spin-polarised, light settings): 39 s on 16 vCPUs (AMD EPYC).", "r²SCAN single point with band energies (8 atoms, 864 k-points, bands at 213 k-points, spin-polarised): 14 s on 16 vCPUs (AMD EPYC).", "Together these used 85 vCPU-minutes."]}}